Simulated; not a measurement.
{"formula": "Fe3Ge4", "space_group": "C2/m", "property": "altermagnetism and spin splitting", "method": {"name": "r²SCAN", "program": "dft", "known_error": "Its classing of a given order agreed with a second analysis for all 137 antiferromagnets in our tests, so it is as sure as the calculated order and structure."}, "notes": ["In the calculated order, spins are parallel out to 3.84 Å, and opposed in all of the Fe2–Fe2 pairs at 4.31 Å and in none of the Fe1–Fe2 pairs at 4.36 Å. An element's sites are numbered as they come in the structure. The real crystal's pattern can be another.", "The remaining notes are on the crystal's structure and ground state.", "r²SCAN puts the magnetic metals Cr, Fe and Co too low in energy beside many of their compounds, so one that has been made can seem unstable, most of all where that element is among its competing phases.", "r²SCAN can give a metal moments that are too large, or that the real one lacks, and can choose the wrong order."], "values": {"is_altermagnet": false, "largest_spin_moment_within_a_sphere_μB": 2.45}, "structure": {"cell": {"a": 11.506, "b": 3.838, "c": 4.908, "beta": 105.96}, "sites": [["Fe", "2a", 0, 0, 0], ["Fe", "4i", 0.2091, 0, 0.3562], ["Ge", "4i", 0.1786, 0, 0.8362], ["Ge", "4i", 0.4388, 0, 0.675]], "relaxed_in": "r²SCAN", "starting_structure": "a guess, made by putting other elements into a known structure and scaling its cell"}, "ground_state": {"method": "r²SCAN", "program": "dft", "energy_above_hull_meV_per_atom": 89, "magnetic_order": "antiferromagnetic"}, "notes_on_the_results": {"notes": ["It isn't an altermagnet, since a translation takes one spin's atoms to the other's, which makes the two spins' bands the same at every k-point. None of the orders that were searched is one."]}}